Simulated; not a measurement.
{"formula": "SrLa(AsO4)2", "space_group": "I-4", "property": "band gap", "method": {"name": "HSE06, without phonons or spin–orbit coupling", "program": "dft", "known_error": "In our tests HSE06 and r²SCAN disagreed on which magnets are half-metals, as on Co₂MnSi and Co₂FeSi, and we have no test of one spin's gap against measurement."}, "notes": ["HSE06 exaggerates a metal's splitting of the spins, and can make a half-metal of one that really has no such gap, or no moments.", "The calculation keeps the crystal's symmetry, so it could miss a gap that needs orbitals or charges to order, or atoms to pair.", "The remaining notes are on the crystal's structure and ground state.", "r²SCAN can give a metal moments that are too large, or that the real one lacks, and can choose the wrong order."], "caution": "The crystal's structure or ground state is in some doubt; see the notes after the results.", "structure": {"cell": {"a": 5.218, "c": 11.997}, "sites": [["Sr", "2a", 0, 0, 0], ["La", "2c", 0, 0.5, 0.25], ["As", "2b", 0, 0, 0.5], ["As", "2d", 0, 0.5, 0.75], ["O", "8g", 0.1192, 0.2433, 0.4222], ["O", "8g", 0.1276, 0.7446, 0.8242]], "relaxed_in": "r²SCAN", "starting_structure": "a calculated one from the Alexandria database"}, "values": {"band_gap_eV": 0.0, "gap_of_one_spin_eV": 6.58, "sizes_of_the_largest_moments_within_atomic_spheres_μB": {"O": 0.14}}, "ground_state": {"method": "r²SCAN", "program": "dft", "energy_above_hull_meV_per_atom": 103, "band_gap_eV": 0.0, "magnetic_order": "ferromagnetic"}, "notes_on_the_results": {"notes": ["It is a half-metal in HSE06: the majority spin has a gap of 6.58 eV, with the Fermi level about 0.8 eV above the gap's lower edge.", "In r²SCAN it is a half-metal too.", "The remaining notes are on the crystal's structure and ground state.", "The ground state's Fermi level lies about 0.1 eV below a gap of about 4.8 eV, with 1 hole between them for every 12 atoms. The crystal's carriers and moments are those of holes in its anions' p bands. A functional without exact exchange spreads such holes too far, and so can a hybrid on the same symmetric structure. A real crystal would probably trap them, on single anions or in bonds between two, and not be a magnetic metal."]}, "run_times": {"this_property": ["HSE06 single point with band energies (12 atoms, 5×5×5 k-mesh, bands at 9 k-points, spin-polarised): 1.7 min on 16 vCPUs (Intel Xeon)."]}}